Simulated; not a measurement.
{"formula": "La3MgCu3", "space_group": "Cmcm", "property": "plasma frequency and Fermi velocity", "method": {"name": "r²SCAN", "program": "The DFT code and BoltzTraP2 26.3.1", "known_error": "In our tests on 28 metals, its plasma frequencies missed the measured ones by 13% in the median and were mostly too high, most of all in the magnets Fe and FeSn, at 1.7 and 2.6 times the measured."}, "notes": ["BoltzTraP2 interpolated the bands from 303 irreducible k-points. The sums over the Fermi surface are at 300 K, without spin–orbit coupling. The plasma frequency is Drude's, unscreened. All electrons are taken to have one mean free path λ, which isn't calculated. Correlations that make electrons heavier are left out."], "values": {"plasma_frequency_eV": 2.7, "rms_fermi_velocity_1e5_m_per_s": 3.04, "resistivity_times_mean_free_path_1e-16_ohm_m2": 22.4, "lowest_plasma_frequency_eV": 2.43, "highest_plasma_frequency_eV": 3.05, "resistivity_times_mean_free_path_along_best_axis_1e-16_ohm_m2": 18.8, "resistivity_times_mean_free_path_along_worst_axis_1e-16_ohm_m2": 27.3}, "structure": {"cell": {"a": 4.664, "b": 10.118, "c": 14.338}, "sites": [["La", "4c", 0, 0.0266, 0.25], ["La", "8f", 0, 0.3089, 0.1046], ["Mg", "4a", 0, 0, 0], ["Cu", "4c", 0, 0.7289, 0.25], ["Cu", "8f", 0, 0.3961, 0.5996]], "relaxed_in": "r²SCAN", "starting_structure": "a calculated one from the Alexandria database"}, "ground_state": {"method": "r²SCAN", "program": "dft", "energy_above_hull_meV_per_atom": 36, "magnetic_order": "none"}, "notes_on_the_results": {"notes": ["The plasma frequency is 3.05 eV along a, 2.59 along b and 2.43 along c, with a root mean square of 2.70. On their own k-mesh, these sums have 0.73 states per eV and atom at the Fermi level.", "The resistivity times λ is 18.8 × 10⁻¹⁶ Ω m² along a, 22.6 along b and 27.3 along c, with a harmonic mean of 22.4."]}, "run_times": {"this_property": ["r²SCAN single point with band energies, 5 runs (14 atoms, 180 k-points): from 22 s (bands at 50 k-points) to 64 s (bands at 320 k-points) on 16 vCPUs (AMD EPYC), summing to 3.4 min.", "BoltzTraP2, band interpolation and Boltzmann transport, 3 runs (14 atoms): from 3 s (10 bands, 50 irreducible k-points) to 4 s (10 bands, 303 irreducible k-points) on 4 vCPUs (AMD EPYC), summing to 11 s.", "Together these used 55 vCPU-minutes."]}}